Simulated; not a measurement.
{"formula": "KCr2SnO8", "space_group": "P1", "property": "electric field gradients and quadrupole couplings", "method": {"name": "r²SCAN+U (U = 1 eV on Cr)", "program": "dft", "known_error": "In our tests on 74 crystals, none a known magnet or with a U, 83 quadrupole couplings lay typically 10% from the measured ones, but small ones can be far off, and in four salts with nearly degenerate d orbitals Fe's Mössbauer splittings were mostly 1.6 to 3 times too large."}, "notes": ["The gradients are for atoms at rest. Vzz is the tensor's principal value of largest size. A coupling is the size of eQVzz/h, for the isotope's tabulated quadrupole moment Q (Stone, IAEA, INDC(NDS)-0833, 2021). A site's number counts its element's sites in the structure's order.", "Spin–orbit coupling is left out, which can move the gradients at and beside Sn. In our tests it moved some heavy elements' by next to nothing, and Bi's in Bi₂Se₃ by over half.", "The gradients are those of the magnetic state, whose order, uneven filling of the orbitals or slight distortion can give a site a gradient or an asymmetry that the structure's symmetry forbids. Where it makes a site's atoms differ, the largest is given. An NQR line leaves out the hyperfine field of that order, which would split it.", "The remaining notes are on the crystal's structure and ground state.", "r²SCAN+U can choose the wrong magnetic order, or give one to a crystal that really has none.", "With a U, an order of the d orbitals can distort a crystal far more than it really does."], "caution": "Some of these results are doubtful; see the notes after them.", "values": {"sites": {"K": {"Vzz_1e21_V_per_m2": -0.55, "asymmetry": 0.47, "Vzz_axis": "at 34° to its shortest bond (to O)", "isotope": "39K", "quadrupole_coupling_size_MHz": 0.795, "highest_NQR_line_MHz": 0.412}, "Cr1": {"Vzz_1e21_V_per_m2": -0.28, "asymmetry": 0.99, "isotope": "53Cr", "quadrupole_coupling_size_MHz": 1.03, "highest_NQR_line_MHz": 0.593}, "Cr2": {"Vzz_1e21_V_per_m2": -7.28, "asymmetry": 0.49, "isotope": "53Cr", "quadrupole_coupling_size_MHz": 26.4, "highest_NQR_line_MHz": 13.7}, "Sn": {"Vzz_1e21_V_per_m2": 2.67, "asymmetry": 0.67}, "O1": {"Vzz_1e21_V_per_m2": 6.52, "asymmetry": 0.44, "isotope": "17O", "quadrupole_coupling_size_MHz": 4.04, "highest_NQR_line_MHz": 1.17}, "O2": {"Vzz_1e21_V_per_m2": 6.79, "asymmetry": 0.5, "isotope": "17O", "quadrupole_coupling_size_MHz": 4.2, "highest_NQR_line_MHz": 1.21}, "O3": {"Vzz_1e21_V_per_m2": 7.32, "asymmetry": 0.15, "isotope": "17O", "quadrupole_coupling_size_MHz": 4.53, "highest_NQR_line_MHz": 1.35}, "O4": {"Vzz_1e21_V_per_m2": 2.7, "asymmetry": 0.04, "isotope": "17O", "quadrupole_coupling_size_MHz": 1.67, "highest_NQR_line_MHz": 0.502}, "O5": {"Vzz_1e21_V_per_m2": -3.37, "asymmetry": 0.42, "isotope": "17O", "quadrupole_coupling_size_MHz": 2.08, "highest_NQR_line_MHz": 0.605}, "O6": {"Vzz_1e21_V_per_m2": 8.18, "asymmetry": 0.27, "isotope": "17O", "quadrupole_coupling_size_MHz": 5.06, "highest_NQR_line_MHz": 1.5}, "O7": {"Vzz_1e21_V_per_m2": 6.31, "asymmetry": 0.5, "isotope": "17O", "quadrupole_coupling_size_MHz": 3.91, "highest_NQR_line_MHz": 1.12}, "O8": {"Vzz_1e21_V_per_m2": 6.98, "asymmetry": 0.45, "isotope": "17O", "quadrupole_coupling_size_MHz": 4.32, "highest_NQR_line_MHz": 1.25}}}, "structure": {"cell": {"a": 5.16, "b": 5.247, "c": 7.671, "alpha": 88.41, "beta": 88.91, "gamma": 61.38}, "sites": [["K", "1a", 0, 0, 0], ["Cr", "1a", 0.3282, 0.3424, 0.2663], ["Cr", "1a", 0.6399, 0.6619, 0.7353], ["Sn", "1a", 0.9847, 0.9975, 0.5114], ["O", "1a", 0.0763, 0.6676, 0.333], ["O", "1a", 0.2513, 0.0843, 0.3386], ["O", "1a", 0.2939, 0.7164, 0.6768], ["O", "1a", 0.3239, 0.3473, 0.0594], ["O", "1a", 0.6432, 0.7129, 0.9403], ["O", "1a", 0.6637, 0.9397, 0.6226], ["O", "1a", 0.6649, 0.2687, 0.3281], ["O", "1a", 0.9041, 0.3268, 0.6715]], "relaxed_in": "r²SCAN+U (U = 1 eV on Cr)", "starting_structure": "a calculated one from the Alexandria database"}, "ground_state": {"method": "r²SCAN+U", "program": "dft", "energy_above_hull_meV_per_atom": 97, "magnetic_order": "antiferromagnetic"}, "notes_on_the_results": {"notes": ["Where the asymmetry is near 1, Vzz's sign and axis say little.", "The remaining notes are on the crystal's structure and ground state.", "The crystal's relaxation began in space group P-3 with 12 atoms in the primitive cell, and didn't keep that symmetry.", "The electrons with a U may settle in several states, and this is the lowest that a search found in this cell.", "In our tests on oxides of tetravalent or pentavalent Cr, so narrow a gap in r²SCAN with a U was typically a quarter of HSE06's. So it may be several times too narrow, though the only one that we could set against measurement was too wide."]}, "run_times": {"this_property": ["r²SCAN+U single point with electric field gradients (24 atoms, 112 k-points, spin-polarised): 94 s on 16 vCPUs (Intel Xeon)."]}}